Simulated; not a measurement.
{"title": "On α-AlF₃(01-12) at its sixfold site, one Al atom takes 2 CH₃CN", "sort": "ligand addition", "process": "A model of a step in thermal atomic layer etching. Materials and reagents are varied systematically, so this pair needn't be a known or workable etch.", "surface": "α-AlF₃(01-12) at its sixfold site. The reacting atom is one of the top Al atoms, chosen for its bonds to F. It starts with 6 F as neighbours, of which 1 F is terminal.", "notation": "Each energy is that of its equation's right side less the left, so it's negative where energy is released. What isn't in square brackets is a gas.", "series": [{"series": "On fluorides and fluorinated surfaces, a metal atom takes 2 CH₃CN", "what_changes": "the surface", "here": "α-AlF₃(01-12) at its sixfold site"}, {"series": "On surfaces of AlF₃, a metal atom takes 2 CH₃CN", "what_changes": "the face or the site", "here": "α-AlF₃(01-12) at its sixfold site"}, {"series": "On α-AlF₃(01-12) at its sixfold site, one Al atom takes 2 of a neutral base", "what_changes": "the ligand", "here": "CH₃CN"}, {"series": "On α-AlF₃(01-12) at its sixfold site, one Al atom takes one CH₃CN after another", "what_changes": "their number", "here": 2}], "method": {"slab": "The slab was cut from the crystal, at r²SCAN+rVV10's lattice, as a stoichiometric and nonpolar one whose ending the learned potential PET-MAD chose. Both its sides were relaxed in r²SCAN+rVV10 before its lowest atoms were held. For this record DFT relaxed all but the 56 held atoms of the slab's 192 (Al₄₈F₁₄₄), in a periodic cell of 13.87 by 13.87 Å at 88° (1.92 nm²) that is 30 Å high.", "dft": "Plane-wave PAW DFT in our DFT code, with a cutoff of 570 eV (around which the plane waves fade out), the Γ point alone, Gaussian smearing of 0.02 eV and a dipole correction. Each gas is one molecule in a box, at the same cutoff. Structures were converged on r²SCAN+rVV10's own forces, to 0.03 eV/Å unless a doubt says otherwise, by our optimiser, in which a learned potential only chooses the next point. Each energy is then a single point with a search for lower electronic states, magnetic ones included. The values in HSE06-D3(BJ), rev-vdW-DF2, RPBE and ωB97M-V are such single points on r²SCAN+rVV10's structures, and not those methods' own minima or saddles. RPBE has no dispersion term, so can put a state that dispersion binds, as it does a large adsorbed molecule, far too high.", "search": "Each changed surface was searched with the potential PET-MAD-S 1.6, learned from r²SCAN without spin, with D3(BJ) added, in 192 to 672 relaxations from random starts, short hot dynamics, ligands placed anew and hops of anions. Only forms in which every ligand is whole and bonded to the reacting atom, and no other metal atom has moved by over 1.6 Å, were counted. Those counts include a deeper search, from new starts and with more moves of anions, for the surface with 2 CH₃CN on its Al atom and the surface without its Al atom and 3 F. For the surface without its Al atom and 3 F, with its other metal atoms free to change sites, DFT also relaxed a form that was found from another start. The vacancy was also searched without the limit on moves. More starts were then made from these states' forms and their relatives' (with other ligands, or more or fewer, on this slab or a like one), and most were first relaxed and ranked with a second learned potential. Such a start led DFT to the given form of [the surface with 2 CH₃CN on its Al atom] and [the surface without its Al atom and 3 F, with its other metal atoms free to change sites]. This record's counts and times leave out that ranking, and the starts that weren't kept. Molecules' shapes and spins were searched with the learned potential OrbMol-v2. DFT relaxed the lowest one or few of each, and its own lowest is given. A lower form may exist.", "crystal": "The bulk crystal is AlF₃ in the space group R-3c, relaxed in r²SCAN+rVV10, with a 5×5×5 mesh of k-points."}, "known_errors": ["This sort of step hasn't been checked against measurements on surfaces.", "A search with twice the effort and another seed led DFT to a form of one of the changed surfaces over 0.1 eV lower in 11 of 46 repeated cases (by up to 1.33 eV). Those repeats were made without any deeper search. On halides, slabs with 1.5 to 2.1 times the atoms changed 12 cases' energies by 0.076 eV on average (2.1% of their mean size), and by at most 0.22. VASP, on the same structures and where it found the same total moments, changed 26 cases' energies by 0.035 eV on average (1.3% of their mean size), and by at most 0.18. A finer k-mesh changed 24 cases' energies by 0.007 eV on average (0.2% of their mean size), and by at most 0.08.", "With two or more ligands on the atom, one search alone can miss a far lower form. ", "Molecules and crystals passed our check of the changes between like cases, against measured or tabulated enthalpies, which include the vibrations that these energies lack. r²SCAN+rVV10's mean errors, with their shares of the enthalpies' mean size, were 0.17 eV (5%) for 19 sublimations of halides, 0.10 eV (9%) for 13 gaseous dimers and adducts, 0.31 eV (33%) for 9 gas reactions that each exchange two to four F for Cl (half of it from InF₃ alone) and 0.33 eV (35%) for 4 reactions that form gaseous acetylacetonates. In the first two groups its values mostly lie above the enthalpies. On r²SCAN+rVV10's structures the four shares were 4, 8, 50 and 52% in HSE06-D3(BJ); 11, 10, 39 and 46% in rev-vdW-DF2; 43, 42, 41 and 53% in RPBE; 4, 5, 35 and 24% in ωB97M-V.", "Energies are electronic ones, extrapolated to no smearing, with no zero-point, thermal or entropy terms and no spin–orbit coupling. They hold for this slab and coverage, and the slab's size wasn't varied for this case.", "These are differences between minima. No barrier was calculated, nor any decomposition of the ligands, and each gas is the one written molecule, though some would condense or form larger ones."], "values": [{"quantity": "energy to take up the last ligand", "definition": "[the surface with 1 CH₃CN on its Al atom] + CH₃CN → [the surface with 2 CH₃CN on its Al atom]", "eV": {"r²SCAN+rVV10": 0.01, "HSE06-D3(BJ)": -0.12, "rev-vdW-DF2": -0.18, "RPBE": -0.29, "ωB97M-V": 0.01}, "agreement": "The 4 methods with dispersion lie on both sides of zero, and span 0.19 eV."}, {"quantity": "energy for the atom to leave with its ligands", "definition": "[the surface with 2 CH₃CN on its Al atom] → [the surface without its Al atom and 3 F] + AlF₃(CH₃CN)₂", "eV": {"r²SCAN+rVV10": 5.47, "HSE06-D3(BJ)": 5.12, "rev-vdW-DF2": 4.74, "RPBE": 3.04, "ωB97M-V": 5.28}, "agreement": "The 4 methods with dispersion agree on the sign, and span 0.73 eV, or 13% of r²SCAN+rVV10's value. RPBE, without dispersion, has the same sign as r²SCAN+rVV10."}, {"quantity": "energy for the atom to leave as its plain halide", "definition": "[the starting surface] → [the surface without its Al atom and 3 F] + AlF₃", "eV": {"r²SCAN+rVV10": 5.76, "HSE06-D3(BJ)": 5.3, "rev-vdW-DF2": 4.82, "RPBE": 3.32, "ωB97M-V": 5.52}, "agreement": "The 4 methods with dispersion agree on the sign, and span 0.94 eV, or 16% of r²SCAN+rVV10's value. RPBE, without dispersion, has the same sign as r²SCAN+rVV10."}, {"quantity": "energy of the whole removal from this site", "definition": "[the starting surface] + 2 CH₃CN → [the surface without its Al atom and 3 F] + AlF₃(CH₃CN)₂", "eV": {"r²SCAN+rVV10": 3.8, "HSE06-D3(BJ)": 3.46, "rev-vdW-DF2": 3.09, "RPBE": 2.0, "ωB97M-V": 3.7}, "agreement": "The 4 methods with dispersion agree on the sign, and span 0.71 eV, or 19% of r²SCAN+rVV10's value. RPBE, without dispersion, has the same sign as r²SCAN+rVV10."}, {"quantity": "energy of the vacancy's healing", "definition": "[the surface without its Al atom and 3 F] → [the surface without its Al atom and 3 F, with its other metal atoms free to change sites]", "eV": {"r²SCAN+rVV10": -0.78, "HSE06-D3(BJ)": -0.61, "rev-vdW-DF2": -0.77, "RPBE": -0.86, "ωB97M-V": -0.8}, "agreement": "The 4 methods with dispersion agree on the sign, and span 0.19 eV, or 24% of r²SCAN+rVV10's value. RPBE, without dispersion, has the same sign as r²SCAN+rVV10."}, {"quantity": "energy of the whole removal from the bulk crystal", "definition": "[one Al atom's share of the bulk crystal] + 2 CH₃CN → AlF₃(CH₃CN)₂", "eV": {"r²SCAN+rVV10": 1.47, "HSE06-D3(BJ)": 1.3, "rev-vdW-DF2": 1.1, "RPBE": 0.49, "ωB97M-V": 1.43}, "agreement": "The 4 methods with dispersion agree on the sign, and span 0.37 eV, or 25% of r²SCAN+rVV10's value. RPBE, without dispersion, has the same sign as r²SCAN+rVV10."}], "notes": ["In the search for the surface with 1 CH₃CN on its Al atom, the learned potential met a form 0.33 eV below its own lowest, in which a ligand was no longer bonded to the reacting atom, and which DFT didn't calculate. That form was passed over, so the state may be metastable.", "With 1 CH₃CN, 1 of the surface's own F has gone to a new site, and that state's energy includes this, on which the methods can differ much.", "In the search for the surface with 2 CH₃CN on its Al atom, the learned potential met a form 2.06 eV below the given one, in which a ligand was no longer bonded to the reacting atom, and which DFT didn't calculate. That form was passed over, so the state may be metastable.", "With 2 CH₃CN, the Al atom has moved 3.1 Å from its site, and is already partly removed.", "The energies of leaving and removal are to the vacancy at the atom's own site. Adding the energy of healing gives them once its neighbours have moved."], "states": {"about": "All of these are r²SCAN+rVV10's, unless a key names another method. An atom's number is its place in the cell, and a bonded neighbour is any atom within about 1.3 times the sum of the covalent radii. A slab's gap and edges are those of the whole thin slab at its k-points, surface states and underside included, so they aren't the material's own. Where a molecule has no bound empty level, its LUMO is a state of its box. The dipole is the whole cell's, and is positive where its positive end is on top. Numbers differ from state to state. Positions are those of the reacting atom, its ligands and their bonded neighbours, or of the atoms around a vacancy, with the vacuum along +z.", "each": [{"state": "the starting surface", "formula": "Al₄₈F₁₄₄", "bonded_neighbours_Å": {"Al18": "F178 1.66, F65 1.84, F117 1.84, F105 1.85, F104 1.86, F61 1.90"}, "bonds_that_tie_it_to_the_surface_Å": {"Al18": [1.84, 1.84, 1.85, 1.86, 1.9]}, "bader_charges_e": {"Al18": 2.66}, "gap_eV": {"r²SCAN+rVV10": 6.76, "HSE06-D3(BJ)": 8.2}, "band_edges_from_the_vacuum_eV": {"r²SCAN+rVV10": {"highest_filled": -10.18, "lowest_empty": -3.42}, "HSE06-D3(BJ)": {"highest_filled": -11.37, "lowest_empty": -3.17}}, "dipole_e_Å": 0.0, "positions_Å": "Al18 10.82 0.39 14.92; F61 11.07 0.01 13.07; F65 12.62 0.09 15.10; F104 11.20 2.14 14.41; F105 9.06 0.62 14.42; F117 10.52 -1.41 15.13; F178 10.53 0.81 16.50"}, {"state": "the surface with 1 CH₃CN on its Al atom", "formula": "Al₄₈C₂H₃NF₁₄₄", "other_starts_relaxed_by_dft_lie_higher_by_eV": [0.03, 0.03], "bonded_neighbours_Å": {"Al18": "F104 1.77, F65 1.82, F117 1.83, F105 1.83, F61 1.84, N193 1.93"}, "bonds_that_tie_it_to_the_surface_Å": {"Al18": [1.77, 1.82, 1.83, 1.83, 1.84]}, "ligands'_bonds_to_metal_atoms_Å": ["CH₃CN: N193–Al18 1.93"], "rise_from_its_starting_place_Å": -0.12, "bader_charges_e": {"Al18": 2.65, "N193": -1.54, "sum over the ligands": 0.05}, "gap_eV": {"r²SCAN+rVV10": 6.42, "HSE06-D3(BJ)": 7.83}, "dipole_e_Å": 1.08}, {"state": "the surface with 2 CH₃CN on its Al atom", "formula": "Al₄₈C₄H₆N₂F₁₄₄", "other_starts_relaxed_by_dft_lie_higher_by_eV": [0.2, 0.2, 0.2, 0.4], "bonded_neighbours_Å": {"Al18": "F178 1.66, F184 1.87, F117 1.89, F65 1.92, N199 1.94, N193 2.01"}, "bonds_that_tie_it_to_the_surface_Å": {"Al18": [1.87, 1.89, 1.92]}, "ligands'_bonds_to_metal_atoms_Å": ["CH₃CN: N193–Al18 2.01", "CH₃CN: N199–Al18 1.94"], "rise_from_its_starting_place_Å": 2.07, "bader_charges_e": {"Al18": 2.64, "N193": -1.49, "N199": -1.5, "sum over the ligands": 0.09}, "gap_eV": {"r²SCAN+rVV10": 6.53, "HSE06-D3(BJ)": 8.02}, "band_edges_from_the_vacuum_eV": {"r²SCAN+rVV10": {"highest_filled": -8.61, "lowest_empty": -2.08}, "HSE06-D3(BJ)": {"highest_filled": -9.8, "lowest_empty": -1.78}}, "dipole_e_Å": 1.64, "positions_Å": "Al18 12.45 -1.22 16.99; F65 12.86 -0.18 15.43; F117 11.11 -2.06 15.95; F178 12.23 -2.12 18.36; F184 13.68 -2.43 16.27; N193 13.94 -0.07 17.70; C194 14.58 0.83 18.04; C195 15.34 1.97 18.45; H196 14.94 2.85 17.94; H197 16.38 1.81 18.13; H198 15.29 2.09 19.53; N199 11.16 0.16 17.41; C200 10.33 0.92 17.63; C201 9.30 1.86 17.95; H202 8.39 1.33 18.22; H203 9.62 2.48 18.79; H204 9.11 2.49 17.09"}, {"state": "CH₃CN", "formula": "C₂H₃N", "bader_charges_e": {"N1": -1.26}}, {"state": "the surface without its Al atom and 3 F", "formula": "Al₄₇F₁₄₁", "other_starts_relaxed_by_dft_lie_higher_by_eV": [0.15, 0.2, 0.44], "bonded_neighbours_Å": {"F102": "Al17 1.64", "F60": "Al3 1.68", "F101": "Al16 1.64", "F114": "Al28 1.64", "F64": "Al46 1.64", "Al28": "F114 1.64, F96 1.77, F78 1.77, F134 1.78, F180 1.89", "Al16": "F101 1.64, F174 1.75, F99 1.76, F98 1.80, F100 1.91", "Al35": "F90 1.72, F100 1.73, F103 1.73, F145 1.81, F176 1.81"}, "gap_eV": {"r²SCAN+rVV10": 6.41, "HSE06-D3(BJ)": 7.8}, "dipole_e_Å": 0.45, "positions_Å": "Al16 10.98 3.91 14.67; Al28 10.68 -3.07 14.68; Al35 7.49 3.81 14.68; F60 11.13 -0.07 12.99; F64 13.54 -0.17 16.00; F101 11.34 2.49 15.40; F102 8.86 0.47 15.27; F114 10.93 -2.30 16.10"}, {"state": "AlF₃(CH₃CN)₂", "formula": "AlC₄H₆N₂F₃", "bonded_neighbours_Å": {"Al1": "F3 1.67, F4 1.67, F2 1.67, N5 2.08, N11 2.08"}, "bader_charges_e": {"Al1": 2.62, "F2": -0.89, "F3": -0.89, "F4": -0.89, "N5": -1.38, "N11": -1.37}, "homo_lumo_gap_eV": {"r²SCAN+rVV10": 6.74, "HSE06-D3(BJ)": 8.03}, "positions_Å": "Al1 11.02 7.93 9.16; F2 10.84 8.98 10.45; F3 12.30 8.12 8.09; F4 9.93 6.68 8.93; N5 12.19 6.68 10.33; C6 12.83 5.99 10.99; C7 13.63 5.12 11.81; H8 14.59 4.94 11.33; H9 13.79 5.58 12.79; H10 13.12 4.16 11.95; N11 9.85 9.18 7.98; C12 9.21 9.87 7.33; C13 8.40 10.74 6.52; H14 8.58 10.54 5.46; H15 8.65 11.78 6.73; H16 7.34 10.58 6.74"}, {"state": "AlF₃", "formula": "AlF₃", "bonded_neighbours_Å": {"Al1": "F4 1.63, F3 1.63, F2 1.63"}, "bader_charges_e": {"Al1": 2.6, "F4": -0.87}}, {"state": "the surface without its Al atom and 3 F, with its other metal atoms free to change sites", "formula": "Al₄₇F₁₄₁", "other_starts_relaxed_by_dft_lie_higher_by_eV": [0.31, 0.48, 0.61, 0.78, 0.84], "bonded_neighbours_Å": {"F64": "Al46 1.63", "Al46": "F64 1.63, F144 1.77, F167 1.80, F103 1.81, F60 1.89", "F103": "Al16 1.78, Al46 1.81", "F60": "Al3 1.78, Al46 1.89", "F115": "Al28 1.64", "Al47": "F173 1.66, F157 1.76, F78 1.77, F164 1.79, F169 1.84", "Al17": "F149 1.77, F105 1.78, F104 1.82, F143 1.90, F136 1.93, F150 1.97", "Al34": "F177 1.63, F175 1.81, F162 1.82, F180 1.83, F149 1.84"}, "gap_eV": {"r²SCAN+rVV10": 6.68, "HSE06-D3(BJ)": 8.1}, "dipole_e_Å": 0.27}]}, "run_times": ["r²SCAN+rVV10 relaxation in our DFT code, with the learned potential PET-MAD choosing the steps, 19 runs (188 to 204 atoms): 61 to 572 s each on 16 vCPUs (AMD EPYC, AMD EPYC 9755, Intel Xeon).", "r²SCAN+rVV10 single point in our DFT code, with a search for lower electronic states, 19 runs (188 to 204 atoms): 74 to 232 s each on 16 vCPUs (AMD EPYC, AMD EPYC 9755, Intel Xeon, Intel Xeon 6975P-C).", "search for low forms with the learned potential PET-MAD and D3(BJ), 7 runs (188 to 204 atoms): 3,933 to 5,761 s each on 16 vCPUs (AMD EPYC, Intel Xeon).", "search for low forms with the learned potential PET-MAD and D3(BJ) (192 atoms): 3,108 s on 32 vCPUs (Intel Xeon).", "rev-vdW-DF2 single point in our DFT code, with a search for lower electronic states, 5 runs (188 to 204 atoms): 55 to 199 s each on 16 vCPUs (AMD EPYC, AMD EPYC 9755, Intel Xeon).", "RPBE single point in our DFT code, with a search for lower electronic states, 5 runs (188 to 204 atoms): 40 to 156 s each on 16 vCPUs (AMD EPYC, AMD EPYC 9755).", "HSE06-D3(BJ) single point in our DFT code, with a search for lower electronic states (192 atoms): 16 s on one H200.", "ωB97M-V single point in our DFT code, with a search for lower electronic states (192 atoms): 45 s on one H200.", "HSE06-D3(BJ) single point in our DFT code, with a search for lower electronic states, 4 runs (188 to 204 atoms): 20 to 26 s each on one H100.", "ωB97M-V single point in our DFT code, with a search for lower electronic states, 4 runs (188 to 204 atoms): 45 to 59 s each on one H100.", "search for a molecule's low forms with the learned potential OrbMol-v2, 3 runs (4 to 16 atoms): 13 to 70 s each on 8 vCPUs (AMD EPYC).", "r²SCAN+rVV10 relaxation of a molecule in our DFT code, with the learned potential OrbMol-v2 choosing the steps, 3 runs (4 to 16 atoms): 13 to 71 s each on 16 vCPUs (AMD EPYC).", "r²SCAN+rVV10 single point of a molecule in our DFT code, with a search for lower electronic states, 2 runs (4 to 6 atoms): 29 to 62 s each on 8 vCPUs (AMD EPYC, Intel Xeon).", "rev-vdW-DF2 single point of a molecule in our DFT code, with a search for lower electronic states, 2 runs (4 to 6 atoms): 18 to 24 s each on 8 vCPUs (AMD EPYC).", "RPBE single point of a molecule in our DFT code, with a search for lower electronic states, 2 runs (4 to 6 atoms): 10 to 12 s each on 8 vCPUs (AMD EPYC).", "HSE06-D3(BJ) single point of a molecule in our DFT code, with a search for lower electronic states, 2 runs (4 to 6 atoms): 20 to 26 s each on 8 vCPUs (AMD EPYC).", "a run of our DFT code that needed more memory (6 atoms): 226 s on 8 vCPUs (Intel Xeon).", "ωB97M-V single point of a molecule in our DFT code, with a search for lower electronic states, 2 runs (6 to 16 atoms): 77 to 245 s each on 16 vCPUs (AMD EPYC).", "r²SCAN+rVV10 single point of a molecule in our DFT code, with a search for lower electronic states (16 atoms): 30 s on 16 vCPUs (AMD EPYC).", "rev-vdW-DF2 single point of a molecule in our DFT code, with a search for lower electronic states (16 atoms): 45 s on 16 vCPUs (Intel Xeon).", "RPBE single point of a molecule in our DFT code, with a search for lower electronic states (16 atoms): 34 s on 16 vCPUs (AMD EPYC).", "HSE06-D3(BJ) single point of a molecule in our DFT code, with a search for lower electronic states (16 atoms): 72 s on 16 vCPUs (Intel Xeon).", "ωB97M-V single point of a molecule in our DFT code, with a search for lower electronic states (4 atoms): 63 s on 8 vCPUs (AMD EPYC).", "r²SCAN+rVV10 single point of the bulk crystal in our DFT code, with a search for lower electronic states (8 atoms): 4 s on 16 vCPUs (AMD EPYC).", "rev-vdW-DF2 single point of the bulk crystal in our DFT code, with a search for lower electronic states (8 atoms): 4 s on 16 vCPUs (AMD EPYC).", "RPBE single point of the bulk crystal in our DFT code, with a search for lower electronic states (8 atoms): 3 s on 16 vCPUs (AMD EPYC).", "HSE06-D3(BJ) single point of the bulk crystal in our DFT code, with a search for lower electronic states (8 atoms): 42 s on 16 vCPUs (AMD EPYC).", "ωB97M-V single point of the bulk crystal in our DFT code, with a search for lower electronic states (8 atoms): 23 s on one H200."]}